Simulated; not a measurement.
{"formula": "TiTaSn", "space_group": "I4/mmm", "property": "Bader charges", "method": {"name": "r²SCAN, with Bader's analysis of the density", "program": "our DFT code", "known_error": "In our tests on over 100 crystals, our DFT code's and VASP's mean charges of an element differed by 0.01 e in the median, and by about 0.3 e at most, in perchlorates, where our DFT code's match a calculation with all the electrons."}, "notes": ["A Bader charge is not an oxidation state: in a salt it's usually smaller, and in an alloy it also counts how the atoms share the space.", "Our own script averages the atoms' charges, and gives any maximum of the density on a bond between two like atoms of a non-metal or metalloid to those atoms.", "Electrons between the atoms, as in an electride, count as an atom's unless the density has a maximum there.", "The values leave out spin–orbit coupling."], "structure": {"cell": {"a": 3.986, "c": 14.712}, "sites": [["Ti", "4e", 0, 0, 0.1612], ["Ta", "4c", 0, 0.5, 0], ["Sn", "4e", 0, 0, 0.3522]], "relaxed_in": "r²SCAN", "starting_structure": "a calculated one from the Alexandria database"}, "values": {"mean_charges_e": {"Ti": 1.18, "Ta": 0.11, "Sn": -1.29}, "mean_basin_volumes_Å3": {"Ti": 12.4, "Ta": 18.5, "Sn": 27.5}}, "ground_state": {"method": "r²SCAN", "program": "our DFT code", "energy_above_hull_meV_per_atom": 44, "magnetic_order": "none"}, "run_times": {"this_property": ["Our DFT code, r²SCAN single point with Bader charges (6 atoms, 800 k-points): 23 s on 4 vCPUs (AMD EPYC)."]}}